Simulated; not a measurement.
{"series": "A free film of rutile (P4₂/mnm) SnO2 with (100) faces, 6 layers of cations thick, bare", "what_changes": "the strain", "about": "These values are gathered from the members' own records, and the series may have further members that aren't given here. A pair of members is compared in the methods that have both. The methods disagree on it if two put it in opposite orders, each by more than any stated margin, and it's otherwise too close to tell if one is within that margin. Signs are counted likewise. A percentage is null where the mean size is within the margin. Agreement between methods doesn't show that they're right.", "quantities": [{"quantity": "the mean surface energy of its two faces, in J/m²", "methods_and_checks": ["Single points, in VASP unless another code is named, on r²SCAN+rVV10 structures that the learned potential PET-MAD searched, at 0 K with static nuclei. One-shot HSE06 is HSE06's energy and levels on r²SCAN+rVV10's orbitals, without self-consistency. r²SCAN+rVV10's bare surface energies, as means over Wulff shapes, against 17 measured on oxides, nearly all by calorimetry on powders: 28% off on average (our mark is 25%), and 7 are too large in size; the changes between them are 79% off (mark 50%), and 37 of 49 go the right way. This missed our marks. The measurements disagree too: monoclinic ZrO2 has 3.45 J/m² by its heat of solution (Radha et al., 2009), and 1.93 by that of adsorbing water (Drazin and Castro, 2015). r²SCAN+rVV10's shifts of the outer atoms, against 18 from diffraction on TiO2, Al2O3, MgO and ZnO: 64% off on average (our mark is 40%), and 12 are too large in size; 16 of 18 have the right sign. This missed our marks. A search with twice the effort, from another seed, found a lower form, by over 0.02 J/m², in 0 of 40 bare films that keep their phase. The largest gain was 0.00 J/m², or 0% of their mean surface energy. The records give the forms so found, but a film with no such start may have missed as much."], "members": [{"member": "at -2% biaxial strain", "r²SCAN+rVV10": 1.653, "r²SCAN": 1.421, "PBEsol": 1.231, "LDA": 1.51, "one-shot HSE06": 1.309, "HSE06": 1.292}, {"member": "at its crystal's own lattice", "r²SCAN+rVV10": 1.682, "r²SCAN": 1.453, "PBEsol": 1.267, "LDA": 1.537, "one-shot HSE06": 1.344}, {"member": "at +2% biaxial strain", "r²SCAN+rVV10": 1.692, "r²SCAN": 1.465, "PBEsol": 1.287, "LDA": 1.545, "one-shot HSE06": 1.351}, {"member": "with its lattice free", "r²SCAN+rVV10": 1.639, "r²SCAN": 1.411, "PBEsol": 1.237, "LDA": 1.478, "one-shot HSE06": 1.278}], "agreement": {"margin": 0.02, "all methods": {"on_each_member's_sign": {"agree": 4, "disagree": 0}, "on_each_pair's_order": {"agree": 4, "disagree": 0, "too_close_to_tell": 2}}, "r²SCAN against r²SCAN+rVV10": {"on_each_member's_sign": {"agree": 4, "disagree": 0}, "on_each_pair's_order": {"agree": 4, "disagree": 0, "too_close_to_tell": 2}, "mean_difference": -0.229, "mean_absolute_difference_as_percent_of_the_mean_size": 13.7, "mean_absolute_difference_in_changes_between_members_as_percent_of_their_mean_size": 8.5}, "PBEsol against r²SCAN+rVV10": {"on_each_member's_sign": {"agree": 4, "disagree": 0}, "on_each_pair's_order": {"agree": 4, "disagree": 0, "too_close_to_tell": 2}, "mean_difference": -0.411, "mean_absolute_difference_as_percent_of_the_mean_size": 24.7, "mean_absolute_difference_in_changes_between_members_as_percent_of_their_mean_size": 37.2}, "LDA against r²SCAN+rVV10": {"on_each_member's_sign": {"agree": 4, "disagree": 0}, "on_each_pair's_order": {"agree": 4, "disagree": 0, "too_close_to_tell": 2}, "mean_difference": -0.149, "mean_absolute_difference_as_percent_of_the_mean_size": 8.9, "mean_absolute_difference_in_changes_between_members_as_percent_of_their_mean_size": 29.8}, "one-shot HSE06 against r²SCAN+rVV10": {"on_each_member's_sign": {"agree": 4, "disagree": 0}, "on_each_pair's_order": {"agree": 4, "disagree": 0, "too_close_to_tell": 2}, "mean_difference": -0.346, "mean_absolute_difference_as_percent_of_the_mean_size": 20.8, "mean_absolute_difference_in_changes_between_members_as_percent_of_their_mean_size": 38.3}}}, {"quantity": "the film's energy over the compound's usual crystal, in meV per cation", "methods_and_checks": ["Single points, in VASP unless another code is named, on r²SCAN+rVV10 structures that the learned potential PET-MAD searched, at 0 K with static nuclei. One-shot HSE06 is HSE06's energy and levels on r²SCAN+rVV10's orbitals, without self-consistency. r²SCAN+rVV10's bare surface energies, as means over Wulff shapes, against 17 measured on oxides, nearly all by calorimetry on powders: 28% off on average (our mark is 25%), and 7 are too large in size; the changes between them are 79% off (mark 50%), and 37 of 49 go the right way. This missed our marks. The measurements disagree too: monoclinic ZrO2 has 3.45 J/m² by its heat of solution (Radha et al., 2009), and 1.93 by that of adsorbing water (Drazin and Castro, 2015). r²SCAN+rVV10's shifts of the outer atoms, against 18 from diffraction on TiO2, Al2O3, MgO and ZnO: 64% off on average (our mark is 40%), and 12 are too large in size; 16 of 18 have the right sign. This missed our marks. A search with twice the effort, from another seed, found a lower form, by over 0.02 J/m², in 0 of 40 bare films that keep their phase. The largest gain was 0.00 J/m², or 0% of their mean surface energy. The records give the forms so found, but a film with no such start may have missed as much."], "members": [{"member": "at -2% biaxial strain", "r²SCAN+rVV10": 528.0, "r²SCAN": 461.7, "PBEsol": 406.5, "LDA": 474.3, "one-shot HSE06": 420.1, "HSE06": 416.1}, {"member": "at its crystal's own lattice", "r²SCAN+rVV10": 531.7, "r²SCAN": 459.3, "PBEsol": 400.7, "LDA": 485.9, "one-shot HSE06": 424.8}, {"member": "at +2% biaxial strain", "r²SCAN+rVV10": 581.7, "r²SCAN": 504.1, "PBEsol": 437.7, "LDA": 540.4, "one-shot HSE06": 480.7}, {"member": "with its lattice free", "r²SCAN+rVV10": 518.0, "r²SCAN": 446.2, "PBEsol": 391.0, "LDA": 467.2, "one-shot HSE06": 404.0}], "agreement": {"margin": 3.0, "all methods": {"on_each_member's_sign": {"agree": 4, "disagree": 0}, "on_each_pair's_order": {"agree": 5, "disagree": 1}}, "r²SCAN against r²SCAN+rVV10": {"on_each_member's_sign": {"agree": 4, "disagree": 0}, "on_each_pair's_order": {"agree": 5, "disagree": 0, "too_close_to_tell": 1}, "mean_difference": -72.0, "mean_absolute_difference_as_percent_of_the_mean_size": 13.3, "mean_absolute_difference_in_changes_between_members_as_percent_of_their_mean_size": 17.7}, "PBEsol against r²SCAN+rVV10": {"on_each_member's_sign": {"agree": 4, "disagree": 0}, "on_each_pair's_order": {"agree": 5, "disagree": 1}, "mean_difference": -131.0, "mean_absolute_difference_as_percent_of_the_mean_size": 24.2, "mean_absolute_difference_in_changes_between_members_as_percent_of_their_mean_size": 36.7}, "LDA against r²SCAN+rVV10": {"on_each_member's_sign": {"agree": 4, "disagree": 0}, "on_each_pair's_order": {"agree": 6, "disagree": 0}, "mean_difference": -47.9, "mean_absolute_difference_as_percent_of_the_mean_size": 8.9, "mean_absolute_difference_in_changes_between_members_as_percent_of_their_mean_size": 21.7}, "one-shot HSE06 against r²SCAN+rVV10": {"on_each_member's_sign": {"agree": 4, "disagree": 0}, "on_each_pair's_order": {"agree": 6, "disagree": 0}, "mean_difference": -107.0, "mean_absolute_difference_as_percent_of_the_mean_size": 19.9, "mean_absolute_difference_in_changes_between_members_as_percent_of_their_mean_size": 20.5}}}, {"quantity": "the film's gap, in eV", "methods_and_checks": ["Single points, in VASP unless another code is named, on r²SCAN+rVV10 structures that the learned potential PET-MAD searched, at 0 K with static nuclei. One-shot HSE06 is HSE06's energy and levels on r²SCAN+rVV10's orbitals, without self-consistency. The crystals' ionisation energies in HSE06, one-shot or self-consistent, against 9 from photoemission on oxides and GaN: 7% off on average (our mark is 10%), and 3 are too large in size; the changes between them are 71% off (mark 50%), and 24 of 27 go the right way. This missed our marks. A search with twice the effort, from another seed, found a lower form, by over 0.02 J/m², in 0 of 40 bare films that keep their phase. The largest gain was 0.00 J/m², or 0% of their mean surface energy. The records give the forms so found, but a film with no such start may have missed as much. One-shot gaps are wider than self-consistent ones by 10% in TiO2, 32% in CeO2, and within 5% of them in our other compounds that had both."], "members": [{"member": "at -2% biaxial strain", "r²SCAN+rVV10": 2.3, "one-shot HSE06": 3.31, "HSE06": 3.27}, {"member": "at its crystal's own lattice", "r²SCAN+rVV10": 2.08, "one-shot HSE06": 3.06}, {"member": "at +2% biaxial strain", "r²SCAN+rVV10": 1.85, "one-shot HSE06": 2.79}, {"member": "with its lattice free", "r²SCAN+rVV10": 2.22, "one-shot HSE06": 3.24}], "agreement": {"margin": 0.05, "all methods": {"on_each_member's_sign": {"agree": 4, "disagree": 0}, "on_each_pair's_order": {"agree": 6, "disagree": 0}}, "one-shot HSE06 against r²SCAN+rVV10": {"on_each_member's_sign": {"agree": 4, "disagree": 0}, "on_each_pair's_order": {"agree": 6, "disagree": 0}, "mean_difference": 0.988, "mean_absolute_difference_as_percent_of_the_mean_size": 46.7, "mean_absolute_difference_in_changes_between_members_as_percent_of_their_mean_size": 18.1}}}, {"quantity": "the crystal's ionisation energy through the film's faces, as their mean, in eV", "methods_and_checks": ["Single points, in VASP unless another code is named, on r²SCAN+rVV10 structures that the learned potential PET-MAD searched, at 0 K with static nuclei. One-shot HSE06 is HSE06's energy and levels on r²SCAN+rVV10's orbitals, without self-consistency. The crystals' ionisation energies in HSE06, one-shot or self-consistent, against 9 from photoemission on oxides and GaN: 7% off on average (our mark is 10%), and 3 are too large in size; the changes between them are 71% off (mark 50%), and 24 of 27 go the right way. This missed our marks. A search with twice the effort, from another seed, found a lower form, by over 0.02 J/m², in 0 of 40 bare films that keep their phase. The largest gain was 0.00 J/m², or 0% of their mean surface energy. The records give the forms so found, but a film with no such start may have missed as much. One-shot gaps are wider than self-consistent ones by 10% in TiO2, 32% in CeO2, and within 5% of them in our other compounds that had both."], "members": [{"member": "at -2% biaxial strain", "r²SCAN+rVV10": 8.51, "one-shot HSE06": 9.38, "HSE06": 9.41}, {"member": "at its crystal's own lattice", "r²SCAN+rVV10": 8.36, "one-shot HSE06": 9.23}, {"member": "at +2% biaxial strain", "r²SCAN+rVV10": 8.33, "one-shot HSE06": 9.2}, {"member": "with its lattice free", "r²SCAN+rVV10": 8.48, "one-shot HSE06": 9.35}], "agreement": {"margin": 0.05, "all methods": {"on_each_member's_sign": {"agree": 4, "disagree": 0}, "on_each_pair's_order": {"agree": 4, "disagree": 0, "too_close_to_tell": 2}}, "one-shot HSE06 against r²SCAN+rVV10": {"on_each_member's_sign": {"agree": 4, "disagree": 0}, "on_each_pair's_order": {"agree": 4, "disagree": 0, "too_close_to_tell": 2}, "mean_difference": 0.87, "mean_absolute_difference_as_percent_of_the_mean_size": 10.3, "mean_absolute_difference_in_changes_between_members_as_percent_of_their_mean_size": 0.0}}}, {"quantity": "the mean surface stress, in N/m", "methods_and_checks": ["Single points, in VASP unless another code is named, on r²SCAN+rVV10 structures that the learned potential PET-MAD searched, at 0 K with static nuclei. One-shot HSE06 is HSE06's energy and levels on r²SCAN+rVV10's orbitals, without self-consistency. It hasn't been checked against measurements. A search with twice the effort, from another seed, found a lower form, by over 0.02 J/m², in 0 of 40 bare films that keep their phase. The largest gain was 0.00 J/m², or 0% of their mean surface energy. The records give the forms so found, but a film with no such start may have missed as much."], "members": [{"member": "at -2% biaxial strain", "r²SCAN+rVV10": 2.64}, {"member": "at its crystal's own lattice", "r²SCAN+rVV10": 2.29}, {"member": "at +2% biaxial strain", "r²SCAN+rVV10": 1.84}]}]}